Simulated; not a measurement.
{"formula": "Na3Cd3RuO8", "space_group": "R-3m", "property": "relaxed structure and formation energy", "method": {"name": "r²SCAN", "program": "dft", "known_error": "On oxides and halides in our tests, it missed measured formation enthalpies by 0.07 eV per atom and volumes by 1% on average. Its competing phases and elements may have used any of our builds. Put on one zero, their energies agreed within 0.13 meV per atom in nine of ten, but about one magnetic run in fifty ended in another state."}, "notes": ["A learned potential took the relaxation's first steps, and DFT finished it. No distortion of lower symmetry was looked for, except any that an order of spins or orbitals brings, so the crystal may be unstable against one.", "The hull is built from a list of measured and predicted phases of these elements, in the same method. Most of those were relaxed by a learned potential and then loosely by DFT, which in a few left the potential's cell as it was.", "In our tests the cohesive energies of 22 transition metals missed by 0.4 eV per atom on average, and a compound carries its elements' errors in proportion.", "The states at the Fermi level are averaged over about 0.1 eV.", "A label such as O1 counts that element's sites, in the structure's order.", "The formation energy is relative to bcc Na, hcp Cd, hcp Ru and O₂ molecules.", "Our list of phases has no other structure of this formula, so none was compared.", "Without a U, r²SCAN can turn an insulating oxide or halide with moments into a metal.", "The calculation leaves out spin–orbit coupling, which is strong on Ru, and can change or remove the moments, and with them the order and any gap.", "r²SCAN can give a metal moments that are too large, or that the real one lacks, and can choose the wrong order."], "caution": "Some of these results are doubtful; see the notes after them.", "structure": {"cell": {"a": 6.61, "c": 15.984}, "sites": [["Na", "9d", 0.5, 0, 0.5], ["Cd", "9e", 0.5, 0, 0], ["Ru", "3a", 0, 0, 0], ["O", "6c", 0, 0, 0.2656], ["O", "18h", 0.1367, 0.8633, 0.0681]], "relaxed_in": "r²SCAN", "before_relaxation": {"source": "a calculated one from the Alexandria database", "space_group": "R-3m", "cell": {"a": 6.723, "c": 16.293}, "sites": [["Na", "9d", 0.5, 0, 0.5], ["Cd", "9e", 0.5, 0, 0], ["Ru", "3a", 0, 0, 0], ["O", "6c", 0, 0, 0.2659], ["O", "18h", 0.1364, 0.8636, 0.068]]}}, "values": {"formation_energy_eV_per_atom": -1.296, "energy_above_hull_meV_per_atom": 61, "cohesive_energy_eV_per_atom": 3.66, "band_gap_eV": 0.0, "states_at_fermi_level_per_eV_per_atom": 0.27, "unenhanced_sommerfeld_coefficient_mJ_per_K2_per_mol_of_atoms": 0.63, "density_g_per_cm3": 5.23, "volume_Å3_per_atom": 13.44, "magnetic_order": "ferromagnetic", "kind_of_order_is_decided_in_this_method": true, "net_moment_μB_per_formula_unit": 1.0, "dimensions_of_bonding": 3, "is_polar": false, "nearest_neighbours_Å": {"Ru–O": 1.91, "Cd–O": 2.19, "Na–O": 2.36}, "neighbours": {"Na": "6 O (4 at 2.36 and 2 at 2.48 Å) [NaO₆ octahedron, angles 70 to 110°]", "Cd": "6 O (2 at 2.19 and 4 at 2.37 Å) [CdO₆ octahedron, angles 69 to 111°]", "Ru": "6 O at 1.91 Å [RuO₆ octahedron]", "O1": "3 Cd at 2.19 Å and 3 Na at 2.48 Å", "O2": "1 Ru at 1.91 Å, 2 Na at 2.36 Å and 2 Cd at 2.37 Å"}, "shortest_distances_of_other_pairs_Å": {"Na–Cd": 3.28, "Na–Ru": 3.28, "Na–Na": 3.31, "Cd–Cd": 3.31, "Cd–Ru": 3.31}, "lowest_mixture_of_other_formulas": [{"formula": "CdO", "space_group": "Fm-3m", "share_of_atoms": 0.4, "formation_energy_eV_per_atom": -1.257, "structure_is_from": "the Materials Project"}, {"formula": "Na3RuO4", "space_group": "C2/m", "share_of_atoms": 0.267, "formation_energy_eV_per_atom": -1.598, "structure_is_from": "the Materials Project"}, {"formula": "Na2RuO4", "space_group": "P2_1/c", "share_of_atoms": 0.233, "formation_energy_eV_per_atom": -1.469, "structure_is_from": "the Materials Project"}, {"formula": "NaO2", "space_group": "Pnnm", "share_of_atoms": 0.1, "formation_energy_eV_per_atom": -0.856, "structure_is_from": "the Materials Project"}], "energy_above_that_mixture_meV_per_atom": 61}, "notes_on_the_results": {"notes": ["Through its 6 O, Na shares edges with 4 Na, 4 Cd and 2 Ru, and corners with 6 Cd. Through its 6 O, Cd shares edges with 4 Na, 4 Cd and 2 Ru, and corners with 6 Na. Through its 6 O, Ru shares edges with 6 Na and 6 Cd.", "The Ru ions lie on a symmetry axis and, by a rough count from the net moment, may have their d level partly filled. Uniform strains that split it led to no clearly lower state, but no run started from a Jahn–Teller distortion that alternates from ion to ion. So r²SCAN could have missed a gap that needs such a distortion, or an order of the orbitals or charges."]}, "run_times": {"relaxation_and_ground_state": ["The learned potential PET-MAD, first guess at the structure, which DFT may not use (15 atoms): 7 s on 4 vCPUs (AMD EPYC).", "r²SCAN single point, 6 runs (15 atoms): from 12 s (5×5×5 k-mesh, light settings) to 21 s (196 k-points, spin-polarised, light settings) on 4 vCPUs (Intel Xeon), summing to 1.8 min.", "r²SCAN single point, 10 runs (spin-polarised): from 9 s (15 atoms, 98 k-points, light settings) to 54 s (60 atoms, 64 k-points, light settings) on 16 vCPUs, summing to 3.2 min.", "r²SCAN relaxation (15 atoms, 6×6×6 k-mesh, spin-polarised, 6 steps): 18 s on 16 vCPUs (Intel Xeon).", "r²SCAN single point with band energies, 2 runs (15 atoms, 8×8×8 k-mesh, spin-polarised): 16 s (bands at 8 k-points) and 28 s (bands at 116 k-points) on 16 vCPUs (Intel Xeon).", "Together these used 75 vCPU-minutes."]}}